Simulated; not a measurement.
{"formula": "HfCuSn", "space_group": "P6_3mc", "property": "Mössbauer parameters", "of": {"nucleus": "119Sn"}, "method": {"name": "r²SCAN", "program": "dft", "known_error": "In our tests its isomer shifts missed 27 measured ones by 0.12 mm/s on average, and its splittings were typically a quarter off, and too large for tin(II)."}, "notes": ["The parameters are for atoms at rest. The splitting has the sign of eQVzz, for the excited nucleus's tabulated quadrupole moment Q of −132 mb (Stone, IAEA, INDC(NDS)-0833, 2021).", "The isomer shift is against CaSnO₃ or SnO₂, from the density at the nucleus by a straight line that is fitted to measured shifts. How well it ranks similar crystals hasn't been tested.", "Spin–orbit coupling is left out, which can move the gradients at and beside Hf and Sn. In our tests it moved some heavy elements' by next to nothing, and Bi's in Bi₂Se₃ by over half."], "values": {"sites": {"Sn": {"isomer_shift_mm_per_s": 1.47, "quadrupole_splitting_mm_per_s": -0.31, "Vzz_1e21_V_per_m2": 3.76, "asymmetry": 0, "Vzz_axis": "along c (towards a neighbouring Cu)"}}}, "structure": {"cell": {"a": 4.446, "c": 6.432}, "sites": [["Hf", "2a", 0, 0, 0], ["Cu", "2b", "1/3", "2/3", 0.1839], ["Sn", "2b", "1/3", "2/3", 0.7555]], "relaxed_in": "r²SCAN", "starting_structure": "a calculated one from the Materials Project"}, "ground_state": {"method": "r²SCAN", "program": "dft", "energy_above_hull_meV_per_atom": 0, "magnetic_order": "none"}, "notes_on_the_results": {"notes": ["By Löwdin's projections, Sn's valence shell holds 1.32 s and 3.32 p electrons, of which the p orbital along the axis of Vzz holds 1.09 electrons, and the two across it 1.12 each on average. These counts move charge from anions to cations, so they compare only between sites with like neighbours, and to about 0.03 electron. So small an imbalance says little about the gradient. In a few test crystals an s electron was worth about +3.6 mm/s of shift, and a p electron −0.4."]}, "run_times": {"this_property": ["r²SCAN single point with electric field gradients, 2 runs (6 atoms): 19 s (1,960 k-points) and 50 s (4,212 k-points) on 4 vCPUs (AMD EPYC).", "r²SCAN single point (6 atoms, 968 k-points): 14 s on 4 vCPUs (AMD EPYC).", "Together these used 5.5 vCPU-minutes."]}}